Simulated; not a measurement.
{"step": "Al(N(CH3)2)2(CH3O)* → Al(N(CH3)2)(CH3O)* + N(CH3)2*", "face": "D0₂₃-ZrAl₃(110)", "about": "Part of a network of reactions for the thermal atomic layer deposition of ZrAl3 on itself. The slab was cut from the crystal at rev-vdW-DF2's lattice (a = 4.007, c = 17.296 Å), and is 8.6 Å thick, with its lowest 57% of atoms held and Al outermost. In rev-vdW-DF2 it had the lowest surface energy of 26 endings of 5 low-index faces that aren't polar, each in its smallest cell, at chemical potentials midway between those of the film's equilibria with its two neighbouring solids. In rev-vdW-DF2's tests of this slab with Cl, CO and an adatom, a finer k-mesh than the energies' moved an energy of adsorption by up to 0.03 eV (1.9%), a wider cell (where the site was the same) by 0.01 eV (0.7%), and more held layers by 0.05 eV (3.6%), where the percentages are of those energies' mean size. The film is taken to be this form of the crystal, though it may grow in another, or be amorphous.", "method": "Plane-wave PAW DFT in our DFT code. rev-vdW-DF2 made the structures and vibrations, from starts that learned potentials proposed, and r²SCAN+rVV10, optB88-vdW and RPBE are single points on those structures. optB88-vdW is close kin to rev-vdW-DF2, so their agreement shows little, and RPBE has no dispersion, so it binds large fragments too weakly. A star marks what is adsorbed. Each fragment is alone in its cell on a clean face, where a film that grows is crowded and rough. Energies are electronic, with no zero-point energy unless they say so. The slab is Al66Zr18, with its lowest 48 atoms held, in a cell of 1.47 nm² by 27.5 Å, with a dipole correction. Its k-mesh is 2×2 shifted for structures and 3×3 shifted for energies, which are extrapolated from a Gaussian smearing of 0.2 eV. Each energy had a search for lower electronic states. rev-vdW-DF2's also tested for a magnet, and the other methods have spin only where it found one. Wavenumbers are with the slab held still, so by the reduced mass the stretch of a bond to one of its atoms is too low, by up to about half where that atom is much the lighter. Reactants and products are each at their lowest found, and apart, from runs that aren't among those timed here. Free molecules and solids were relaxed in rev-vdW-DF2 too, in cells and meshes of their own, and each method has one cutoff for them and the slab. Atoms count as bonded within 1.22 times the sum of their covalent radii plus 0.1 Å, and hollows of different stacking aren't told apart.", "search": "The learned potential PET-MAD began 18 scans and 40 guesses with the bonds half made, and refined the lowest, which it also tried at 24 other places. Another learned potential climbed from 32 copies of the lowest tops. DFT tried 3 of the lowest paths, and a lower one may exist. Moves between sites and conformers are taken to be faster than the step. One calculator jumped between all these structures, which is the likely cause of any warning on its trajectory's energy.", "known_errors": ["Against 15 barriers of small molecules on Ru, Rh, Ir and NiAl, derived from measurements (three are those of functionals that match molecular beams, one of them RPBE), the mean absolute error was 0.41 eV (46% of the mean size) in rev-vdW-DF2, 0.50 (55%) in r²SCAN+rVV10, 0.35 (39%) in optB88-vdW and 0.16 (18%) in RPBE. On average rev-vdW-DF2 put the 7 from the gas 0.56 eV (77%) too low, the 5 splittings on the surface 0.29 eV (31%) too low and the 3 recombinations 0.28 eV (22%) too high. In rev-vdW-DF2, 29 differences between them of over 0.2 eV (0.87 on average) were 58% off, and 86% had the right sign. So rev-vdW-DF2 missed our pass mark (0.2 eV and 25%, with differences under 50% off and 85% right in sign). RPBE met it. Trends between faces are barely tested. No measured case had a halogen, a precursor or a large ligand, or was on Mo or a silicide.", "In all 26 whole reactions that were checked against tabulated enthalpies (of metal halides, carbonyls and RuO₄), all four methods put the way from the gaseous precursor to the film too far uphill, by a mean 1.6 to 1.9 eV a molecule (47% to 57% of the mean size). Their spread doesn't show this error, and how it's shared among the steps is unknown.", "A random 162 steps were searched again on PET-MAD alone, about three times as hard and from another seed. In rev-vdW-DF2 its top was over 0.1 eV lower (about 14% of a typical barrier) in 24, and that much higher in 11. Only 10 of the lower ones were converged saddles that lead to the products, and those were at most 0.5 eV lower.", "As a test of the program alone, VASP made r²SCAN+rVV10 single points on the same structures for 1099 steps of smaller fragments without spin. Its barriers differed from our DFT code's by a mean 0.004 eV (0.6% of their mean size), and by at most 0.03."], "outcome": "The top is a saddle that was converged on DFT's forces, with a negative curvature along its mode. DFT relaxations from its two sides gave the structures before and after it. Those could stop at 0.05 eV/Å, so either may be a shelf and no true minimum.", "top_above_the_reactants_eV": {"rev-vdW-DF2": 0.82, "r²SCAN+rVV10": 0.91, "optB88-vdW": 0.83, "RPBE": 0.64, "range": "0.27 eV, 34% of their mean size (0.09 eV without RPBE)"}, "top_above_the_free_molecule_eV": {"rev-vdW-DF2": -2.62, "r²SCAN+rVV10": -2.75, "optB88-vdW": -2.63, "RPBE": -1.13, "range": "1.62 eV, 71% of their mean size (0.13 eV without RPBE)", "signs": "agree"}, "reaction_energy_eV": {"rev-vdW-DF2": 0.02, "r²SCAN+rVV10": 0.06, "optB88-vdW": 0.08, "RPBE": -0.22, "range": "0.30 eV, of values near zero (0.06 eV without RPBE)", "signs": "differ, but only by RPBE's"}, "rates": {"about": "By transition-state theory, at kT/h over the highest in free energy of the top and the two sides, with no tunnelling, diffusion or count of equivalent paths. Where two fragments meet, a constant is per site, and is to be multiplied by both coverages. The adsorbate's atoms vibrate harmonically on a rigid slab, with imaginary modes and those under 50 cm⁻¹ raised to that, which understates the entropy of what is loosely bound.", "°C": [200, 300, 400], "forward": {"rev-vdW-DF2_zero_point_change_to_the_top_eV": -0.08, "rev-vdW-DF2_prefactor_over_the_top_at_300_°C_per_s": "1.7e+14", "log10_rate_constant_per_s": {"rev-vdW-DF2": [6.2, 7.7, 8.7], "r²SCAN+rVV10": [5.2, 6.9, 8.0], "optB88-vdW": [6.1, 7.6, 8.6], "RPBE": [8.1, 9.2, 10.0], "range": [2.9, 2.3, 2.0], "range_without_RPBE": [1.0, 0.8, 0.7]}}, "backward": {"rev-vdW-DF2_zero_point_change_to_the_top_eV": -0.04, "rev-vdW-DF2_prefactor_over_the_top_at_300_°C_per_s": "1.1e+13", "log10_rate_constant_per_s": {"rev-vdW-DF2": [5.0, 6.4, 7.4], "r²SCAN+rVV10": [4.5, 6.0, 7.1], "optB88-vdW": [5.5, 6.9, 7.8], "RPBE": [4.3, 5.8, 6.9], "range": [1.2, 1.1, 0.9], "range_without_RPBE": [1.0, 0.9, 0.7]}}, "from_the_gas": {"about": "Of an ideal gas that is trapped at every collision, and then either leaves or takes this step, on 15 sites a nm².", "collisions_per_site_and_s_at_10_Pa": [6700.0, 6100.0, 5600.0], "log10_chance_per_collision": {"rev-vdW-DF2": [0.0, 0.0, 0.0], "r²SCAN+rVV10": [0.0, 0.0, 0.0], "optB88-vdW": [0.0, 0.0, 0.0], "RPBE": [0.0, 0.0, 0.0], "range": [0.0, 0.0, 0.0], "range_without_RPBE": [0.0, 0.0, 0.0]}}}, "in_rev-vdW-DF2": {"apart": {"Al(N(CH3)2)2(CH3O)*": "Al to 3 Al and 1 Zr; N to 1 Al (×2); O to 1 Al", "Al(N(CH3)2)(CH3O)*": "Al to 4 Al and 1 Zr; N to 1 Al; O to 1 Al", "N(CH3)2*": "N to 2 Al"}, "along_the_path": {"before": {"eV_against_the_top_on_the_structures_mesh": -0.73, "parting_Al1–N6_Å": 1.98, "bonded": "Al to 3 Al and 1 Zr; N to 1 Al (×2); O to 1 Al"}, "top": {"eV_against_the_top_on_the_structures_mesh": 0.0, "parting_Al1–N6_Å": 3.13, "bonded": "Al to 3 Al and 1 Zr; N to 1 Al (×2); O to 1 Al"}, "after": {"eV_against_the_top_on_the_structures_mesh": -0.76, "parting_Al1–N6_Å": 4.07, "bonded": "Al to 2 Al and 1 Zr; N to 2 Al; N to 1 Al; O to 1 Al"}}, "at_the_top": {"bonds_to_the_slab_Å": {"Al1–Zr(s)": [2.7], "Al1–Al(s)": [2.7, 2.72, 3.03], "N6–Al(s)": [1.87], "N15–Al(s)": [2.14], "O24–Al(s)": [1.95]}, "own_bonds_Å": {"C2–N6": 1.45, "N6–C7": 1.45, "Al1–N15": 1.93, "C11–N15": 1.48, "N15–C16": 1.48, "Al1–O24": 1.83, "C20–O24": 1.43}, "bader_charge_e": -1.56, "bader_charges_e": {"Al1": 1.09, "C2": 0.33, "N6": -1.36, "C7": 0.34, "C11": 0.29, "N15": -1.5, "C16": 0.3, "C20": 0.49, "O24": -1.47}, "work_function_eV": {"clean": 4.21, "with_it": 3.35}, "d_band_centre_of_the_bonded_atoms_when_clean_eV": 1.24, "largest_move_of_a_slab_atom_Å": 0.2, "wavenumbers_cm-1": "123i 59 63 78 83 100 102 112 129 135 172 190 196 215 226 237 239 257 268 276 285 323 381 401 481 486 533 888 939 1021 1023 1044 1070 1075 1096 1112 1131 1132 1144 1151 1207 1224 1383 1385 1406 1408 1409 1414 1420 1422 1430 1435 1440 1441 1448 1453 1459 2815 2828 2835 2862 2886 2890 2909 2941 2950 2951 2957 2975 2981 2987 3007", "structure_Å": "Al1 0.00 0.00 1.15; C2 1.49 2.79 2.60; H3 2.00 3.74 2.88; H4 2.16 2.25 1.91; H5 1.39 2.20 3.53; N6 0.19 3.02 1.98; C7 -0.71 3.72 2.88; H8 -1.70 3.84 2.41; H9 -0.85 3.16 3.83; H10 -0.33 4.72 3.15; C11 -0.36 -2.49 2.63; H12 -0.04 -3.54 2.66; H13 -0.49 -2.14 3.68; H14 -1.34 -2.44 2.13; N15 0.63 -1.66 1.92; C16 1.92 -1.71 2.64; H17 1.80 -1.36 3.68; H18 2.31 -2.75 2.66; H19 2.67 -1.08 2.14; C20 -2.40 0.31 3.06; H21 -3.02 1.21 3.15; H22 -1.72 0.25 3.91; H23 -3.06 -0.58 3.04; O24 -1.65 0.38 1.84; Zr(s) 0.27 0.45 -1.49; Al(s) -0.23 2.85 0.16; Al(s) -2.30 0.90 0.08; Al(s) 0.87 -2.24 -0.13"}}, "notes": ["No barrier was sought between the gas and its adsorbed state."], "run_times": ["a search for a fragment's poses with the learned potential PET-MAD (108 atoms): 1,191 s on 16 vCPUs (Intel Xeon).", "a search for a step's saddles with the learned potential PET-MAD (108 atoms): 1,124 s on 16 vCPUs (AMD EPYC).", "rev-vdW-DF2 search for a saddle and its ends in our DFT code, with the learned potential PET-MAD choosing the steps (108 atoms): 760 s on 16 vCPUs (AMD EPYC).", "rev-vdW-DF2 relaxation of a slab in our DFT code (84 atoms): 34 s on 16 vCPUs (Intel Xeon).", "rev-vdW-DF2 single point on a slab in our DFT code, with a search for lower electronic states, 3 runs (84 to 108 atoms): 20 to 343 s each on 16 vCPUs (AMD EPYC).", "r²SCAN+rVV10 single point on a slab in our DFT code, with a search for lower electronic states, 2 runs (84 to 108 atoms): 112 to 677 s each on 16 vCPUs (AMD EPYC, Intel Xeon).", "optB88-vdW single point on a slab in our DFT code, with a search for lower electronic states, 2 runs (84 to 108 atoms): 71 to 122 s each on 16 vCPUs (AMD EPYC, Intel Xeon).", "RPBE single point on a slab in our DFT code, with a search for lower electronic states, 2 runs (84 to 108 atoms): 30 to 77 s each on 16 vCPUs (AMD EPYC, Intel Xeon).", "searches for saddles and their ends with a learned potential, and not DFT (108 atoms): 30 s on one shared H100.", "rev-vdW-DF2 force constants of an adsorbate by finite differences in our DFT code, 4 runs (108 atoms): 532 to 1,086 s each on 16 vCPUs (AMD EPYC, Intel Xeon)."]}